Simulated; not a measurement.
{"material": "Ta2H", "space_group": "C222 (21)", "method": "Plane-wave PAW DFT in our DFT code, on a perfect, fully ordered crystal, which may really be disordered, or stable only at another pressure or temperature. The main method, r²SCAN, relaxed it at 0 K within its space group, and searched its primitive cell for a lower electronic or magnetic state. Its Fermi surface is in r²SCAN, PBEsol, LAK (the meta-GGA of Lebeda, Aschebrock and Kümmel), HSE06 and r²SCAN with spin–orbit coupling, all from that structure and any moments, with no further search. Spin–orbit coupling is left out unless it's named. The interpolated bands were cut into sheets at a row of energies, for a thermal mean at 295 K, and Chambers's formula was summed over the electrons' semiclassical orbits on them, without magnetic breakdown. Except in any section on phonons, the scattering isn't calculated. Every state is assumed to have either the same mean free path λ or the same relaxation time, whose size then cancels from the weak-field Hall coefficient.", "definitions": "The Hall tensor R is that of E = (R B) × J, and is negative for electrons. Its mean is a third of its trace. The Hall density is 1/|eR|, from that mean, and counts the carriers only for a single round pocket. ρλ is the resistivity times an equal path, and its mean is that of the mean conductivity. The Hall mobility is the size of the mean R over the mean resistivity, so in an anisotropic metal it mixes directions. It's left out where the anisotropy is extreme, or puts it above the mobility for every choice of axes. The ballistic conductance is per area of the named plane. x lies along a, y in the plane of a and b, and z at right angles to both.", "tests": "Our tests, as shares of a Hall tensor's largest component (or of 0.5e-10 m³/C, if that is more), for assumed scattering: in the main method, finer meshes and sheets moved about 4,000 metals' tensors at 0 K by a median 0.3%, about one in 100 by over 10%, and the worst by 56%. Our own sum over the triangles stands in for the orbits where the usual sheets failed, where ρλ differs over tenfold between directions, or where the tensors at 0 and 295 K lie very far apart. In PBEsol, VASP with BoltzTraP2 repeated 131 cells of up to 8 atoms within a median 2.5% for equal paths and 5% for equal times, though a tenth were over about 20% off, and the worst 73%. The finer settings moved the mean transverse magnetoresistance at 100 T nm by a median 0.3% of itself and up to 20%, where it's over 0.001%. HSE06's k-mesh is twice as coarse as the others', and neither it nor the phonons' meshes were tested.", "lab_check": "Our Hall coefficients missed their lab check, which was fixed beforehand for equal paths. In 15 nonmagnetic compounds at room temperature, two of them silicides and none an aluminide, the main method's differed from the measured ones by a median 59%, with one sign wrong, and 5 of 14 elements' signs were wrong too. For equal times the compounds' differed by 57%, with no sign wrong. With the phonons' own scattering they differed by 39%, with no sign wrong, in the 14 that gave a value. Most of the measurements are of films or were read off figures, and three doubtful ones were left out. Other studies of three of our worst misses, which we looked for only afterwards, differ from those used by up to tenfold and lie nearer to ours, so these figures may overstate our errors up to twofold.", "with_the_phonons'_scattering": {"method": "The linearised Boltzmann equation was solved at 295 K, at each functional's own 0 K lattice and without spin–orbit coupling, with harmonic phonons and their couplings from density-functional perturbation theory. It leaves out thermal expansion, anharmonicity, defects and all other scattering. The mean free path is ρλ over the resistivity, averaged over three axes.", "by_method": {"r²SCAN": {"Hall_coefficient_1e-10_m3_C": {"field along a": 1.73, "field along b": 1.5, "field along c": 0.823, "mean": 1.35}, "resistivity_uohm_cm": {"along a": 10.8, "along b": 12.4, "along c": 12.2, "mean": 11.8}, "mean_free_path_nm": 7.77, "Hall_mobility_cm2_V_s": 12.0, "cell_lengths_A": [3.423, 4.744, 4.764]}, "PBEsol": {"Hall_coefficient_1e-10_m3_C": {"field along a": 1.65, "field along b": 1.58, "field along c": 1.0, "mean": 1.41}, "resistivity_uohm_cm": {"along a": 9.67, "along b": 11.7, "along c": 11.6, "mean": 10.9}, "mean_free_path_nm": 7.9, "Hall_mobility_cm2_V_s": 13.0, "cell_lengths_A": [3.377, 4.733, 4.755]}, "RPBE": {"Hall_coefficient_1e-10_m3_C": {"field along a": 1.77, "field along b": 1.59, "field along c": 0.909, "mean": 1.42}, "resistivity_uohm_cm": {"along a": 11.2, "along b": 13.0, "along c": 12.8, "mean": 12.3}, "mean_free_path_nm": 7.52, "Hall_mobility_cm2_V_s": 12.0, "cell_lengths_A": [3.453, 4.793, 4.816]}}, "the_resistivity's_lab_check": "This method missed its lab check. At room temperature the main method differed from the measured phonon-limited resistivities of 10 compounds by a factor of 1.6 on average (7 too low). Studies of one compound can differ by 70%. It differed from 16 less certain values, most of which include defects' resistance, by a factor of 1.9 on average (15 too low)."}, "Hall_coefficient_at_295_K_for_assumed_scattering_1e-10_m3_C": {"r²SCAN": {"equal_mean_free_paths": {"field along a": 2.71, "field along b": 1.57, "field along c": 0.979, "mean": 1.75}, "equal_relaxation_times": {"field along a": 1.44, "field along b": 1.01, "field along c": 0.378, "mean": 0.944}}, "PBEsol": {"equal_mean_free_paths": {"field along a": 2.54, "field along b": 1.57, "field along c": 1.06, "mean": 1.72}, "equal_relaxation_times": {"field along a": 1.33, "field along b": 1.14, "field along c": 0.531, "mean": 1.0}}, "LAK": {"equal_mean_free_paths": {"field along a": 2.69, "field along b": 1.54, "field along c": 0.841, "mean": 1.69}, "equal_relaxation_times": {"field along a": 1.32, "field along b": 0.712, "field along c": 0.041, "mean": 0.692}}, "HSE06": {"equal_mean_free_paths": {"field along a": 2.98, "field along b": 1.54, "field along c": 0.906, "mean": 1.81}, "equal_relaxation_times": {"field along a": 1.66, "field along b": 0.832, "field along c": 0.222, "mean": 0.903}}, "r²SCAN with spin–orbit coupling": {"equal_mean_free_paths": {"field along a": 2.94, "field along b": 1.53, "field along c": 1.04, "mean": 1.84}, "equal_relaxation_times": {"field along a": 1.34, "field along b": 0.766, "field along c": 0.287, "mean": 0.797}}}, "its_mean_for_equal_paths": {"sign": "All 5 methods with a value have it positive, though they share that assumption.", "range_across_methods_1e-10_m3_C": 0.15, "as_percent_of_their_mean_size": 8.5}, "from_that_mean": {"r²SCAN": {"sign": "as of holes", "Hall_density_1e22_per_cm3": 3.56, "Hall_density_per_atom": 0.458, "Hall_mobility_for_each_nm_of_path_cm2_V_s": 1.93}, "PBEsol": {"sign": "as of holes", "Hall_density_1e22_per_cm3": 3.62, "Hall_density_per_atom": 0.467, "Hall_mobility_for_each_nm_of_path_cm2_V_s": 1.95}, "LAK": {"sign": "as of holes", "Hall_density_1e22_per_cm3": 3.7, "Hall_density_per_atom": 0.477, "Hall_mobility_for_each_nm_of_path_cm2_V_s": 1.79}, "HSE06": {"sign": "as of holes", "Hall_density_1e22_per_cm3": 3.45, "Hall_density_per_atom": 0.445, "Hall_mobility_for_each_nm_of_path_cm2_V_s": 1.92}, "r²SCAN with spin–orbit coupling": {"sign": "as of holes", "Hall_density_1e22_per_cm3": 3.4, "Hall_density_per_atom": 0.438, "Hall_mobility_for_each_nm_of_path_cm2_V_s": 1.99}}, "by_band_in_r²SCAN_for_equal_paths": {"about": "The bands near the Fermi level, upwards in energy, but for those with next to no part. Two that a screw axis sticks together on a face of the zone count as one.", "bands": [{"percent_of_the_conductivity": 22.0, "part_of_the_mean_Hall_coefficient_1e-10_m3_C": 1.18}, {"percent_of_the_conductivity": 78.0, "part_of_the_mean_Hall_coefficient_1e-10_m3_C": 0.574}]}, "magnetoresistance": {"about": "The rise of the resistivity in a field, in % and to no finer than 0.001, for equal paths. It depends only on the field times the path. A mean is over fields and currents along x, y and z. These values have no lab check.", "transverse_mean": {"r²SCAN": {"100 T nm": 0.47, "1000 T nm": 18.0}, "PBEsol": {"100 T nm": 0.48, "1000 T nm": 18.0}, "LAK": {"100 T nm": 0.48, "1000 T nm": 19.0}, "HSE06": {"100 T nm": 0.47, "1000 T nm": 18.0}, "r²SCAN with spin–orbit coupling": {"100 T nm": 0.51, "1000 T nm": 18.0}}, "longitudinal_mean": {"r²SCAN": {"100 T nm": 0.17, "1000 T nm": 7.5}, "PBEsol": {"100 T nm": 0.17, "1000 T nm": 7.3}, "LAK": {"100 T nm": 0.19, "1000 T nm": 8.2}, "HSE06": {"100 T nm": 0.17, "1000 T nm": 7.4}, "r²SCAN with spin–orbit coupling": {"100 T nm": 0.18, "1000 T nm": 7.3}}, "in_r²SCAN_at_100_T_nm": {"field along x": {"current along x": 0.095, "current along y": 0.45, "current along z": 0.41}, "field along y": {"current along x": 0.34, "current along y": 0.2, "current along z": 0.74}, "field along z": {"current along x": 0.3, "current along y": 0.61, "current along z": 0.23}}}, "Fermi_surface": {"r²SCAN": {"rho_lambda_1e-16_ohm_m2": {"along a": 7.93, "along b": 9.72, "along c": 9.9, "mean": 9.09}, "mean_speed_1e5_m_s": 6.58, "ballistic_conductance_1e15_S_m2": {"(001)": 0.752, "(100)": 0.923, "(010)": 0.771, "(110)": 0.852, "(101)": 0.861, "(011)": 0.812, "(111)": 0.84}}, "PBEsol": {"rho_lambda_1e-16_ohm_m2": {"along a": 7.68, "along b": 9.45, "along c": 9.71, "mean": 8.85}, "mean_speed_1e5_m_s": 6.33, "ballistic_conductance_1e15_S_m2": {"(001)": 0.768, "(100)": 0.951, "(010)": 0.793, "(110)": 0.877, "(101)": 0.884, "(011)": 0.834, "(111)": 0.863}}, "LAK": {"rho_lambda_1e-16_ohm_m2": {"along a": 8.33, "along b": 10.1, "along c": 10.1, "mean": 9.44}, "mean_speed_1e5_m_s": 6.66, "ballistic_conductance_1e15_S_m2": {"(001)": 0.733, "(100)": 0.883, "(010)": 0.741, "(110)": 0.818, "(101)": 0.827, "(011)": 0.786, "(111)": 0.807}}, "HSE06": {"rho_lambda_1e-16_ohm_m2": {"along a": 8.27, "along b": 10.1, "along c": 10.2, "mean": 9.45}, "mean_speed_1e5_m_s": 7.53, "ballistic_conductance_1e15_S_m2": {"(001)": 0.725, "(100)": 0.888, "(010)": 0.738, "(110)": 0.819, "(101)": 0.828, "(011)": 0.783, "(111)": 0.807}}, "r²SCAN with spin–orbit coupling": {"rho_lambda_1e-16_ohm_m2": {"along a": 8.04, "along b": 9.86, "along c": 10.1, "mean": 9.24}, "mean_speed_1e5_m_s": 6.32, "ballistic_conductance_1e15_S_m2": {"(001)": 0.736, "(100)": 0.91, "(010)": 0.759, "(110)": 0.84, "(101)": 0.847, "(011)": 0.798, "(111)": 0.826}}}, "at_0_K": {"Hall_coefficient_1e-10_m3_C": {"r²SCAN": {"equal_mean_free_paths": {"field along a": 2.79, "field along b": 1.58, "field along c": 0.978, "mean": 1.78}, "equal_relaxation_times": {"field along a": 1.47, "field along b": 1.03, "field along c": 0.362, "mean": 0.952}}}, "largest_change_of_a_component_with_finer_meshes_and_sheets_in_r²SCAN": {"equal_mean_free_paths": {"1e-10_m3_C": 0.004, "percent_of_the_largest_component": 0.1}, "equal_relaxation_times": {"1e-10_m3_C": 0.003, "percent_of_the_largest_component": 0.2}}}, "copper_calculated_likewise": {"Hall_coefficient_at_295_K_1e-10_m3_C": {"with_the_phonons'_scattering": {"r²SCAN": -0.399, "PBEsol": -0.389, "RPBE": -0.477}, "equal_mean_free_paths": {"r²SCAN": -0.357, "PBEsol": -0.358, "LAK": -0.35, "HSE06": -0.375}, "equal_relaxation_times": {"r²SCAN": -0.452, "PBEsol": -0.453, "LAK": -0.444, "HSE06": -0.472}}, "transverse_magnetoresistance_at_100_T_nm_percent": {"r²SCAN": 0.027, "PBEsol": 0.027, "LAK": 0.027, "HSE06": 0.028}}, "structure_in_r²SCAN": {"conventional_cell": {"lengths_A": [3.4229, 4.7437, 4.7639], "angles_deg": [90.0, 90.0, 90.0]}, "primitive_vectors_A": [[1.7114, -2.3719, 0.0], [1.7114, 2.3719, 0.0], [0.0, 0.0, 4.7639]], "fractional_sites": [["Ta", 0.0, 0.5, 0.2639], ["Ta", 0.5, 0.0, 0.7361], ["H", 0.0, 0.0, 0.0]]}, "run_times": ["r²SCAN relaxation of the crystal, with a search for lower electronic states, in our DFT code (3 atoms): 230 s on 32 vCPUs (Intel Xeon).", "r²SCAN Fermi sheets at 295 K, with their orbits in a magnetic field, in our DFT code (3 atoms): 118 s on 16 vCPUs (Intel Xeon).", "r²SCAN Fermi sheets at 0 K, with their orbits in a magnetic field, in our DFT code, 2 runs (3 atoms): 24 to 54 s each on 16 vCPUs (AMD EPYC, Intel Xeon).", "PBEsol Fermi sheets at 295 K, with their orbits in a magnetic field, in our DFT code (3 atoms): 43 s on 16 vCPUs (Intel Xeon).", "LAK Fermi sheets at 295 K, with their orbits in a magnetic field, in our DFT code (3 atoms): 83 s on 16 vCPUs (Intel Xeon).", "HSE06 Fermi sheets at 295 K, with their orbits in a magnetic field, in our DFT code (3 atoms): 66 s on 16 vCPUs (AMD EPYC).", "r²SCAN with spin–orbit coupling Fermi sheets at 295 K, with their orbits in a magnetic field, in our DFT code (3 atoms): 178 s on 16 vCPUs (Intel Xeon).", "r²SCAN phonons and their Hall coefficient, in our DFT code (3 atoms): 2,073 s on 32 vCPUs (AMD EPYC 9755).", "PBEsol relaxation of the crystal, with a search for lower electronic states, in our DFT code (3 atoms): 146 s on 32 vCPUs (Intel Xeon).", "PBEsol phonons and their Hall coefficient, in our DFT code (3 atoms): 495 s on 32 vCPUs (AMD EPYC).", "RPBE relaxation of the crystal, with a search for lower electronic states, in our DFT code (3 atoms): 78 s on 32 vCPUs (AMD EPYC 9755).", "RPBE phonons and their Hall coefficient, in our DFT code (3 atoms): 951 s on 32 vCPUs (Intel Xeon)."]}